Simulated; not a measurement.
{"formula": "Sr2Cu2SeSF2", "space_group": "P4mm", "property": "dielectric response", "method": {"name": "r²SCAN perturbation theory, at 0 K", "program": "dft", "known_error": "In our tests against measurements, in r²SCAN, electronic permittivities over 5, in transition metals' compounds, were typically 16% too high (12 crystals), and static ones under 20 in those compounds were 13% off (10, mostly measured at room temperature)."}, "notes": ["Our six compounds of Cu had electronic permittivities 15 to 38% too high.", "The indices and the reflectance, at normal incidence, hold well below the gap and above the vibrations, and the polarisability is by Clausius and Mossotti's relation. A single permittivity is a mean over directions, and the single index and the reflectance follow from the mean electronic permittivity. The principal indices are listed lowest first, and the birefringence is their spread.", "Tensors have x along a and y in the plane of a and b, and a Born tensor is that of the atom at its site's listed position, with a row for each direction of the field. An element's sites are numbered in the structure's order.", "The listed frequencies are harmonic, at Γ and transverse, with each degenerate set given once. Stability away from Γ wasn't calculated.", "The static permittivity is for a cell that keeps its shape, so it leaves out any part from a piezoelectric strain.", "The remaining notes are on the crystal's structure and ground state.", "r²SCAN puts Cu's and Ag's filled d levels too high, so such a compound's gap is typically 0.6 to 1.1 eV too narrow, and can close."], "caution": "Some of these results are doubtful; see the notes after them.", "values": {"static_permittivity": 12.4, "electronic_permittivity": 5.11, "ionic_permittivity": 7.3, "refractive_index": 2.26, "principal_refractive_indices": [2.012, 2.374, 2.374], "birefringence": 0.362, "reflectance_below_the_gap": 0.149, "electronic_polarisability_Å3_per_formula_unit": 19.3, "static_permittivity_tensor": [[13.0, 0, 0], [0, 13.0, 0], [0, 0, 11.1]], "electronic_permittivity_tensor": [[5.64, 0, 0], [0, 5.64, 0], [0, 0, 4.05]], "born_charges_e": [{"site": "Sr1", "mean": 2.83, "tensor": [[2.6, 0, 0], [0, 2.6, 0], [0, 0, 3.29]]}, {"site": "Sr2", "mean": 2.75, "tensor": [[2.58, 0, 0], [0, 2.58, 0], [0, 0, 3.11]]}, {"site": "Cu", "mean": 0.79, "tensor": [[1.04, 0, 0], [0, 0.99, 0], [0, 0, 0.34]]}, {"site": "Se", "mean": -1.95, "tensor": [[-2.28, 0, 0], [0, -2.28, 0], [0, 0, -1.29]]}, {"site": "S", "mean": -1.97, "tensor": [[-2.29, 0, 0], [0, -2.29, 0], [0, 0, -1.33]]}, {"site": "F", "mean": -1.62, "tensor": [[-1.33, 0, 0], [0, -1.32, 0], [0, 0, -2.22]]}], "infrared_active_frequencies_cm-1": [56, 71, 107, 108, 131, 143, 179, 206, 238, 238, 312, 317], "permittivity_that_each_adds": [0.04, 0.03, 0.52, 0.83, 2.27, 0.89, 0.12, 0.63, 0.28, 1.14, 0.56, 0.0], "other_optical_frequencies_cm-1": [96, 237], "highest_polar_longitudinal_frequency_cm-1": 391}, "structure": {"cell": {"a": 3.991, "c": 8.773}, "sites": [["Sr", "1a", 0, 0, 0], ["Sr", "1b", 0.5, 0.5, 0.3293], ["Cu", "2c", 0.5, 0, 0.6815], ["Se", "1a", 0, 0, 0.5036], ["S", "1b", 0.5, 0.5, 0.8316], ["F", "2c", 0.5, 0, 0.164]], "relaxed_in": "r²SCAN", "starting_structure": "a calculated one from the Open Quantum Materials Database"}, "ground_state": {"method": "r²SCAN", "program": "dft", "energy_above_hull_meV_per_atom": 2, "magnetic_order": "none"}, "notes_on_the_results": {"notes": ["The k-mesh may be coarse for the vibrations. It wasn't refined further, since a small error in their forces would change the static permittivity by under 4%.", "Of the 7.30 that the ions add to the mean permittivity, 2.27 comes from the vibration at 131 cm⁻¹ (kinetic energy 46% Se and 35% Sr), 1.14 from that at 238 cm⁻¹ (82% F and 17% Sr) and 0.89 from that at 143 cm⁻¹ (54% Se and 32% Cu). The lowest vibration that adds 0.1 or more is at 107 cm⁻¹ (48% Sr and 36% Cu), and adds 0.52. The polar vibrations' mean frequency, weighted by what each adds and taken over inverse squares, is 146 cm⁻¹. That leaves out those under 107 cm⁻¹, which together add only 0.07.", "The lowest optical vibration's kinetic energy is 78% Cu and 10% Se, and the highest one's 97% F."]}, "run_times": {"this_property": ["r²SCAN DFPT Γ-point phonons, permittivity and Born charges with their ground state (8 atoms, 100 k-points, further k-points of its own for the field's response): 32 s on 16 vCPUs (AMD EPYC)."]}}